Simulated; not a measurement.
{"formula": "Ba2ZrIrO6", "space_group": "Fm-3m", "property": "Bader charges", "method": {"name": "r²SCAN, with Bader's analysis of the density", "program": "our DFT code", "known_error": "In our tests on over 100 crystals, our DFT code's and VASP's mean charges of an element differed by 0.01 e in the median, and by about 0.3 e at most, in perchlorates, where our DFT code's match a calculation with all the electrons."}, "notes": ["A Bader charge is not an oxidation state: in a salt it's usually smaller, and in an alloy it also counts how the atoms share the space.", "Our own script averages the atoms' charges, and gives any maximum of the density on a bond between two like atoms of a non-metal or metalloid to those atoms.", "Electrons between the atoms, as in an electride, count as an atom's unless the density has a maximum there.", "The values leave out spin–orbit coupling.", "The remaining notes are on the crystal's structure and ground state.", "Without a U, r²SCAN can turn an insulating oxide or halide with moments into a metal.", "The magnetic orders were compared without spin–orbit coupling, which is strong on Ir, and can change which is lowest.", "r²SCAN can give a metal moments that are too large, or that the real one lacks, and can choose the wrong order."], "caution": "The crystal's structure or ground state is in some doubt; see the notes after the results.", "values": {"mean_charges_e": {"Ba": 1.58, "Zr": 2.57, "Ir": 1.78, "O": -1.25}, "mean_basin_volumes_Å3": {"Ba": 21.3, "Zr": 9.9, "Ir": 11.8, "O": 12.3}}, "structure": {"cell": {"a": 8.203}, "sites": [["Ba", "8c", 0.25, 0.25, 0.25], ["Zr", "4a", 0, 0, 0], ["Ir", "4b", 0.5, 0.5, 0.5], ["O", "24e", 0.2545, 0, 0]], "relaxed_in": "r²SCAN", "starting_structure": "a calculated one from the Alexandria database"}, "ground_state": {"method": "r²SCAN", "program": "our DFT code", "energy_above_hull_meV_per_atom": 2, "magnetic_order": "ferromagnetic"}, "notes_on_the_results": {"notes": ["The remaining notes are on the crystal's structure and ground state.", "The Ir ions lie on a symmetry axis and, by a rough count from the net moment, may have their d level partly filled. Uniform strains that split it led to no clearly lower state, but no run started from a Jahn–Teller distortion that alternates from ion to ion. So r²SCAN could have missed a gap that needs such a distortion, or an order of the orbitals or charges.", "Spin–orbit coupling takes the ground state's largest spin moment from 0.45 to 0.25 μB."]}, "run_times": {"this_property": ["Our DFT code, r²SCAN single point with Bader charges (10 atoms, 1,024 k-points, spin-polarised): 26 s on 4 vCPUs (AMD EPYC)."]}}